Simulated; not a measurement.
{"formula": "MgMnPa2O8", "space_group": "C2", "property": "magnetic ordering temperature, exchange couplings and magnons", "method": {"name": "r²SCAN fit to collinear orders' energies, with a classical Monte Carlo", "program": "The DFT code and UppASD 6.0.2", "known_error": "On insulators in our tests, it came within a quarter of the measured ordering temperature for 8 of 17, and was mostly too high."}, "notes": ["These values belong to the calculated collinear order, which may well not be the real one, and another order would have others.", "The couplings are from the energies of collinear orders, with the relaxed crystal held. 17 runs were made, in cells of up to 48 atoms. The k-meshes have 20 to 40 points.", "The model leaves out anisotropy, which can hold a collinear order against a small gain.", "The Curie–Weiss temperature is much rougher than an ordering temperature, and can have the wrong sign where couplings compete.", "A coupling's neighbours are the number of such pairs that an atom of its first site has, on average.", "With the same couplings, quantum spins S would have mean-field and Curie–Weiss temperatures (S + 1)/S times as large as these classical ones.", "For Cr, Mn, Fe and Ni, r²SCAN's couplings are about 1.2 to 2.2 times too strong (judging by Alaei et al., arXiv:2504.15764). Classical spins order too low, which partly hides that in the temperature.", "The values leave out spin–orbit coupling.", "The remaining notes are on the crystal's structure and ground state.", "Few compounds of Pa have been made, so a missing competing phase is likelier than usual.", "r²SCAN can choose the wrong magnetic order, or give one to a crystal that really has none."], "caution": "Some of these results are doubtful; see the notes after them.", "values": {"neel_temperature_K": null, "mean_field_temperature_K": null, "curie_weiss_temperature_K": -6.3, "model_keeps_the_order": false, "magnon_bandwidth_meV": null, "mean_spins_with_what_they_induce_μB": {"Mn": 3.0}, "chief_couplings": [{"pair": "Mn–Mn", "distance_Å": 5.0, "neighbours": 2, "spins": "opposed", "J_meV": -1.06}, {"pair": "Mn–Mn", "distance_Å": 5.25, "neighbours": 2, "spins": "parallel", "J_meV": 0.09}, {"pair": "Mn–Mn", "distance_Å": 6.33, "neighbours": 2, "spins": "opposed", "J_meV": 0.21}, {"pair": "Mn–Mn", "distance_Å": 6.33, "neighbours": 2, "spins": "parallel", "J_meV": 0.2}, {"pair": "Mn–Mn", "distance_Å": 6.65, "neighbours": 4, "spins": "half opposed", "J_meV": 0.01}, {"pair": "Mn–Mn", "distance_Å": 6.67, "neighbours": 2, "spins": "opposed", "J_meV": -0.27}]}, "structure": {"cell": {"a": 6.667, "b": 10.772, "c": 5.004, "beta": 128.93}, "sites": [["Mg", "2a", 0, 0, 0], ["Mn", "2b", 0, 0.833, 0.5], ["Pa", "2a", 0, 0.5452, 0], ["Pa", "2b", 0, 0.2757, 0.5], ["O", "4c", 0.1509, 0.7081, 0.4148], ["O", "4c", 0.1626, 0.1229, 0.8823], ["O", "4c", 0.2436, 0.9396, 0.494], ["O", "4c", 0.249, 0.8735, 0.9777]], "relaxed_in": "r²SCAN", "starting_structure": "a calculated one from the Alexandria database"}, "ground_state": {"method": "r²SCAN", "program": "dft", "energy_above_hull_meV_per_atom": 48, "magnetic_order": "antiferromagnetic"}, "notes_on_the_results": {"notes": ["They are fitted to E = −Σ J e·e over pairs of unit vectors, so a positive J favours parallel spins. There are 7 couplings, out to 6.7 Å, which take in those of longer bonds. The fit misses the energies by 0.00 meV per spin, where those energies span 3.1 meV per spin.", "All of one atom's couplings add up to: Mn +2.83 meV. In such a sum each counts as positive where it favours this order. In the model, parallel spins lie 2.2 meV per spin above this order, with the structure held.", "Cooled in UppASD, the model ends in a spiral or canted state, 0.06 meV per spin below this order. That gain is 3.8% of the cooled state's energy. In that state the Mn–Mn pairs at 6.33 Å that are opposed in this order have a mean cosine of +0.40, and the Mn–Mn pairs at 6.33 Å that are parallel in this order have a mean cosine of +0.22.", "In a classical Monte Carlo (UppASD) the cooled state orders at 5.6 K, against 11 K in mean field. Since that state isn't the collinear order that was calculated, neither of its temperatures is given as a value.", "The remaining notes are on the crystal's structure and ground state.", "The crystal's relaxation began in space group I-4 with 12 atoms in the primitive cell, and didn't keep that symmetry.", "Without a U, the gap in r²SCAN of a compound with moments on an open d shell can be several times too narrow."]}, "run_times": {"this_property": ["r²SCAN single point, 17 runs (spin-polarised): from 12 s (48 atoms, 20 k-points) to 69 s (48 atoms, 24 k-points) on 16 vCPUs, summing to 8.8 min.", "UppASD, classical Heisenberg Monte Carlo temperature scan with the model's ground state (2 spins and 14 couplings per cell, supercells of some thousands of spins): 49 s on 16 vCPUs (AMD EPYC).", "Together these used 2.6 vCPU-hours."]}}